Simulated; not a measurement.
{"formula": "K", "space_group": "Im-3m", "property": "the elastic constants, and the bulk, shear and Young's moduli, in a hybrid", "method": {"name": "small strains in a hybrid, starting from the crystal as relaxed in B3LYP", "program": "dft", "run_in": "B3LYP", "as_run": ["There are no reliable elastic constants in B3LYP. The stiffness against some strain depends too strongly on the k-mesh. With 1,000 k-points on the coarse mesh in place of 729, some strain costs next to nothing, or lowers the energy."], "in_general": "The crystal is strained slightly along each independent direction, in the hybrid that relaxed it and its own magnetic order. Each cell's atoms are relaxed on a coarse k-mesh, and r²SCAN's change of stress on a fine one corrects for that, except in a magnetic or correlated insulator, or where a strain nearly closes r²SCAN's gap. The moduli are Hill's means at 0 K. The DFT code relaxes the crystal and each strained cell's atoms, and gives the stresses. Our own scripts combine them and fit the constants.", "caveats": ["Those differ slightly, which adds to the error of any difference between the runs, and can by itself fail a check."]}, "caution": "Some of these results are doubtful; see the notes after them.", "structure": {"cell": {"a": 5.321}, "sites": [["K", "2a", 0, 0, 0]], "relaxed_in": "B3LYP", "starting_structure": "a measured one from the Crystallography Open Database"}, "values": {"bulk_modulus_in_GPa": null, "shear_modulus_in_GPa": null, "Young's_modulus_in_GPa": null}, "notes_on_the_results": {"notes": ["There are no reliable elastic constants in B3LYP. The stiffness against some strain depends too strongly on the k-mesh. With 1,000 k-points on the coarse mesh in place of 729, some strain costs next to nothing, or lowers the energy.", "A linear fit to the stresses all the same gives, in GPa, C₁₁ = 3.8, C₁₂ = 3.2, C₄₄ = 2.8 (atoms relaxed under strains of about 2%). Hill's mean of those gives a bulk modulus of 3.4 GPa and a shear modulus of 1.2 GPa. These numbers may be far off, and don't count as results."]}, "run_times": {"this_calculation": ["r²SCAN relaxation in a fixed cell for the elastic constants (1 atom, 18×18×18 k-mesh, 1 step): 3 s on 4 vCPUs (AMD EPYC).", "r²SCAN relaxation in a fixed cell for the elastic constants, 2 runs (1 atom, 18×18×18 k-mesh, 1 step): 6 to 7 s each on 16 vCPUs (AMD EPYC).", "B3LYP relaxation in a fixed cell for the elastic constants, 2 runs (1 atom, 9×9×9 k-mesh, 1 step): 37 to 42 s each on 16 vCPUs (AMD EPYC).", "r²SCAN single point for the elastic constants, 4 runs (1 atom): from 4 s (9×9×9 k-mesh) to 4 s (10×10×10 k-mesh) on 4 vCPUs (AMD EPYC), summing to 16 s.", "r²SCAN single point for the elastic constants, 2 runs (1 atom, 18×18×18 k-mesh): 7 s each on 4 vCPUs (AMD EPYC).", "B3LYP single point for the elastic constants, 2 runs (1 atom, 10×10×10 k-mesh): 29 to 44 s each on 16 vCPUs (AMD EPYC).", "Together these used 46 vCPU-minutes."]}}